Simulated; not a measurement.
{"formula": "Hf2Ni4AlSi3", "space_group": "P-4m2", "property": "optical response and colour of a metal", "method": {"name": "r²SCAN", "program": "dft", "known_error": "In our tests on 21 metals, its reflectance near 633 nm missed the measured one by 4 percentage points in the median, but by 19 to 28 in copper, TiN and AuAl₂, and in an earlier test by 38 in VN."}, "notes": ["The spectrum is that of independent particles, without local fields or spin–orbit coupling. The free electrons' damping isn't calculated, but taken as 0.1 eV. The transitions between bands are smeared by 0.1 eV, and their lifetimes, which would smooth peaks and dips, are left out.", "A reflectance is a flat surface's at normal incidence, and the colour is that of its mirror reflection in daylight. They and ε are means over polarisations. The film is free-standing and has that mean ε, and the sunlight is AM1.5G. The sphere is far smaller than the wavelength, and a value for a range is a mean over photon energy.", "The lowest plasmon is taken as the first energy at which ε₁ rises through zero with an ε₂ under 2, or under 5 if that zero is sharp. The strongest peak of energy loss can lie far higher. Over 8 eV ε₁ often grazes zero, so the plasmon can be many eV wide, and another zero could have counted. Its energy hasn't been tested against measurement."], "values": {"unscreened_plasma_energy_of_free_electrons_eV": 4.54, "polarisation_of_plasmon_and_onset": "none, as they are those of the mean ε", "lowest_plasmon_eV": 18.97, "interband_onset_eV": null, "reflectance_percent": {"450 nm": 43, "550 nm": 45, "633 nm": 43, "650 nm": 44}, "permittivity_at_633_nm": {"ε1": 3.9, "ε2": 13}, "interband_ε2": {"0.5 eV": 50, "0.75 eV": 32, "1 eV": 28, "1.25 eV": 20, "1.5 eV": 16, "2 eV": 14, "3 eV": 14, "5 eV": 9.3}, "colour_CIELAB": {"L*": 72, "a*": 0, "b*": 1, "C*": 1}, "sunlight_absorbed_by_an_opaque_piece_percent": 46, "daylight_through_a_10_nm_film_percent": 31, "width_of_hyperbolic_range_eV": 0.0, "absorption_of_a_small_sphere_in_water_um2_per_um3": {"400 to 700 nm": 15, "700 to 1350 nm": 7.3}, "mean_interband_ε2_from_800_to_2500_nm": 27}, "structure": {"cell": {"a": 3.744, "c": 9.678}, "sites": [["Hf", "2g", 0, 0.5, 0.2415], ["Ni", "1a", 0, 0, 0], ["Ni", "1b", 0.5, 0.5, 0], ["Ni", "2g", 0, 0.5, 0.6412], ["Al", "1c", 0.5, 0.5, 0.5], ["Si", "1d", 0, 0, 0.5], ["Si", "2g", 0, 0.5, 0.8661]], "relaxed_in": "r²SCAN", "starting_structure": "a calculated one from the Alexandria database"}, "ground_state": {"method": "r²SCAN", "program": "dft", "energy_above_hull_meV_per_atom": 56, "magnetic_order": "none"}, "notes_on_the_results": {"notes": ["The free electrons' plasma energy is 4.54 eV (4.5 across c and 4.6 along c). The mean ε₁ first rises through zero at 1.75 eV, but with an ε₂ of 12 that is too damped to count as a plasmon. The lowest zero that is sharp, or has little loss, is the plasmon at 18.97 eV.", "The mean ε₂ of the transitions between bands is already over 1 at 0.3 eV, the lowest energy that is looked at, so no onset is given. A clear window, in which it stays under 1 just above the plasmon, is looked for only where the plasmon lies under 5 eV.", "At 633 nm, depending on the polarisation, it reflects 44% across c and 42% along c, a contrast of 3 points by the unrounded values.", "The absorption of a small sphere of it in water has no strong, clear peak between 0.5 and 5 eV, but rises to 50 μm² per μm³ by 5 eV. The sphere's plasmon needs ε₁ near −3.5 and a small ε₂.", "From 4.16 eV to 4.62 eV, ε₁ is negative for one polarisation and positive for another, and that is the widest of several such stretches. But to count as hyperbolic it has to be larger in size than ε₂ in both, and no such range is 0.05 eV wide. Within that stretch it comes nearest at 4.36 eV, where ε is 1.1 + 11i across c and −1.0 + 12i along c."]}, "run_times": {"this_property": ["r²SCAN single point with independent-particle optics (10 atoms, 432 k-points, 145 bands, k·p interpolation between the k-points): 1.9 min on 4 vCPUs (AMD EPYC)."]}}